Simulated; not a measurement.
{"formula": "SrCu4Ga6", "space_group": "P-6m2", "property": "optical response and colour of a metal", "method": {"name": "r²SCAN", "program": "dft", "known_error": "In our tests on 21 metals, its reflectance near 633 nm missed the measured one by 4 percentage points in the median, but by 19 to 28 in copper, TiN and AuAl₂, and in an earlier test by 38 in VN."}, "notes": ["The spectrum is that of independent particles, without local fields or spin–orbit coupling. The free electrons' damping isn't calculated, but taken as 0.1 eV. The transitions between bands are smeared by 0.1 eV, and their lifetimes, which would smooth peaks and dips, are left out.", "A reflectance is a flat surface's at normal incidence, and the colour is that of its mirror reflection in daylight. They and ε are means over polarisations. The film is free-standing and has that mean ε, and the sunlight is AM1.5G. The sphere is far smaller than the wavelength, and a value for a range is a mean over photon energy.", "r²SCAN puts the filled d bands of Cu too high, so any transitions from them begin too low, in a true metal by some tenths of an eV.", "The lowest plasmon is taken as the first energy at which ε₁ rises through zero with an ε₂ under 2, or under 5 if that zero is sharp. The strongest peak of energy loss can lie far higher. Over 8 eV ε₁ often grazes zero, so the plasmon can be many eV wide, and another zero could have counted. Its energy hasn't been tested against measurement."], "structure": {"cell": {"a": 7.098, "c": 4.08}, "sites": [["Sr", "1a", 0, 0, 0], ["Cu", "1c", "1/3", "2/3", 0], ["Cu", "3k", 0.7878, 0.2122, 0.5], ["Ga", "3j", 0.5362, 0.4638, 0], ["Ga", "3k", 0.2018, 0.7982, 0.5]], "relaxed_in": "r²SCAN", "starting_structure": "a calculated one from the Alexandria database"}, "values": {"unscreened_plasma_energy_of_free_electrons_eV": 5.18, "least_unscreened_plasma_energy_over_polarisations_eV": 4.75, "polarisation_of_plasmon_and_onset": "along c", "lowest_plasmon_eV": 13.36, "interband_onset_eV": null, "reflectance_percent": {"450 nm": 70, "550 nm": 69, "633 nm": 72, "650 nm": 72}, "permittivity_at_633_nm": {"ε1": -17, "ε2": 25}, "interband_ε2": {"0.5 eV": 146, "0.75 eV": 76, "1 eV": 66, "1.25 eV": 46, "1.5 eV": 37, "2 eV": 24, "3 eV": 13, "5 eV": 6.3}, "plasmonic_quality_−ε1/ε2_at_633_nm": 0.69, "colour_CIELAB": {"L*": 87, "a*": 1, "b*": 0, "C*": 1}, "sunlight_absorbed_by_an_opaque_piece_percent": 26, "daylight_through_a_10_nm_film_percent": 17, "width_of_hyperbolic_range_eV": 0.0, "absorption_of_a_small_sphere_in_water_um2_per_um3": {"400 to 700 nm": 11, "700 to 1350 nm": 2.8}, "mean_interband_ε2_from_800_to_2500_nm": 66}, "ground_state": {"method": "r²SCAN", "program": "dft", "energy_above_hull_meV_per_atom": 58, "magnetic_order": "none"}, "notes_on_the_results": {"notes": ["The free electrons' plasma energy is 5.18 eV (4.8 across c and 5.9 along c). The plasmon is given for light polarised along c, where the crystal conducts best. With the transitions between bands, the lowest plasmon lies at 13.36 eV, where that polarisation's ε₁ rises through zero and ε₂, with the free electrons' part, is 0.49.", "For light polarised along c, the ε₂ of the transitions between bands is already over 1 at 0.3 eV, the lowest energy that is looked at, so no onset is given. A clear window, in which it stays under 1 just above the plasmon, is looked for only where the plasmon lies under 5 eV.", "At 633 nm, depending on the polarisation, it reflects 73% across c and 69% along c, a contrast of 4 points.", "The absorption of a small sphere of it in water has no strong, clear peak between 0.5 and 5 eV, but rises to 81 μm² per μm³ by 5 eV. The sphere's plasmon needs ε₁ near −3.5 and a small ε₂."]}, "run_times": {"this_property": ["r²SCAN single point with independent-particle optics (11 atoms, 396 k-points, 143 bands, k·p interpolation between the k-points): 1.9 min on 4 vCPUs (AMD EPYC)."]}}